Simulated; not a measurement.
{"formula": "BiAlCrO6", "space_group": "P4_2nm", "property": "Bader charges", "method": {"name": "r²SCAN, with Bader's analysis of the density", "program": "our DFT code", "known_error": "In our tests on over 100 crystals, our DFT code's and VASP's mean charges of an element differed by 0.01 e in the median, and by about 0.3 e at most, in perchlorates, where our DFT code's match a calculation with all the electrons."}, "notes": ["A Bader charge is not an oxidation state: in a salt it's usually smaller, and in an alloy it also counts how the atoms share the space.", "Our own script averages the atoms' charges, and gives any maximum of the density on a bond between two like atoms of a non-metal or metalloid to those atoms.", "The values leave out spin–orbit coupling.", "The remaining notes are on the crystal's structure and ground state.", "r²SCAN can choose the wrong magnetic order, or give one to a crystal that really has none."], "caution": "The crystal's structure or ground state is in some doubt; see the notes after the results.", "structure": {"cell": {"a": 4.56, "c": 9.142}, "sites": [["Bi", "2a", 0, 0, 0], ["Al", "2a", 0, 0, 0.3347], ["Cr", "2a", 0, 0, 0.6682], ["O", "4c", 0.1783, 0.1783, 0.4993], ["O", "4c", 0.206, 0.206, 0.1798], ["O", "4c", 0.2043, 0.2043, 0.8205]], "relaxed_in": "r²SCAN", "starting_structure": "a calculated one from the Alexandria database"}, "values": {"mean_charges_e": {"Bi": 2.64, "Al": 2.6, "Cr": 2.12, "O": -1.23}, "mean_basin_volumes_Å3": {"Bi": 12.3, "Al": 3.3, "Cr": 6.8, "O": 12.1}}, "ground_state": {"method": "r²SCAN", "program": "our DFT code", "energy_above_hull_meV_per_atom": 158, "magnetic_order": "antiferromagnetic"}, "notes_on_the_results": {"notes": ["The remaining notes are on the crystal's structure and ground state.", "The ground state's band edges weren't searched for again with spin–orbit coupling, so its gap with that may be too wide.", "Without a U, the gap in r²SCAN of a compound with moments on an open d shell can be several times too narrow."]}, "run_times": {"this_property": ["Our DFT code, r²SCAN single point with Bader charges (36 atoms, 100 k-points, spin-polarised): 34 s on 16 vCPUs (AMD EPYC)."]}}